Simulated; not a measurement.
{"material": "amorphous SiO₂/largely crystalline HfO₂ with an oxide layer of 75% Li and 25% Sr", "family": "dipole layers between amorphous silica and largely crystalline hafnia", "design": {"dopant": "Sr", "codopant": "Li", "share": 75}, "added_cations_1e14_per_cm2": {"Li": 5.44, "Sr": 1.81}, "method": "Learned potentials made this structure. NEP89 quenched the two films, and PET-MAD relaxed them, and then, with every mass set to 25 u, melted the middle of the stack at 5000 K, held it at 3200 K for 4.5 ps, cooled it to 1400 K in 9 ps and then to 100 K, and relaxed it. r²SCAN at 500 eV (PAW, Γ point, dipole correction) then relaxed it for up to 12 steps, towards 0.12 eV/Å. Atoms tagged 0 stayed where the potentials put them, and those tagged 2 moved as one body. The undoped stacks' and crystalline oxides' values were calculated beforehand in the DFT code, with the same PAW files. A threshold shift is the vacuum step of a blank, which is the same stack with a layer of HfO₂, less this stack's.", "check_against_measurements": "This method missed its check: for six elements, differences between mean shifts were 0.32 V off, where 0.25 was allowed and predicting no change gives 0.44. That supports a large change's direction, and not its size. The other quantities are unchecked. No measured shift was compared for Li. Measured with Sr alone, in other stacks: the most negative of five caps of unknown dose (Kirsch et al., Applied Physics Letters, 2008), whose shifts were 0.25 to 0.6 V in size (Sivasubramani et al., VLSI Symposium 2007).", "limits": "There is no silicon channel, gate metal or fixed charge, and the layer was put at the interface by hand. The potentials have no explicit long-range electrostatics. PET-MAD's energies favour large dipoles more than r²SCAN's do, so it probably exaggerates differences between layers. The slab's free faces can set its gap. The melt's height is fixed by an assumed volume for each oxide, which the added thickness mostly repeats.", "note": "This is one small glass. Its step scatters from glass to glass by 0.6 to 1.2 V, depending on the layer, so only the mean of many is a prediction. A state's shares are as the DFT code divides it among the atoms, and another division would give other shares.", "zero_of_the_shifts": "The blank only adds HfO₂ to HfO₂, which should shift nothing, yet its vacuum step lies 0.26 ± 0.05 V from that of the stack with no layer, for an unknown cause. So the zero of these shifts is unsure by about that much, and those from the blank were mostly more negative than the measured ones.", "threshold_shift_of_all_cells_V": {"mean": -1.035, "standard_error": 0.076, "cells": 128, "mean_from_the_stack_with_no_layer": -0.77}, "r2SCAN": {"vacuum_step_hafnia_less_silica_eV": -0.923, "slab_gap_eV": 4.369, "highest_filled_state_shares": {"Si": 0.0, "O": 0.95, "Hf": 0.05, "Li": 0.0, "Sr": 0.0}, "lowest_empty_state_shares": {"Si": 0.12, "O": 0.61, "Hf": 0.16, "Li": 0.06, "Sr": 0.05}, "threshold_shift_V": -0.47, "largest_force_left_eV_per_angstrom": 0.079, "dopants": {"Li": {"effective_coordination_number": 2.88, "oxygen_bond_angstrom": 1.904, "share_of_its_oxygens_on_Si": 0.77, "share_of_its_oxygens_on_Hf": 0.46}, "Sr": {"effective_coordination_number": 5.06, "oxygen_bond_angstrom": 2.614, "share_of_its_oxygens_on_Si": 0.54, "share_of_its_oxygens_on_Hf": 0.69}}, "Si_O_Si_bridges": 40, "oxygens_on_one_Si": 16, "O_O_bonds": 0}, "structure_from_the_learned_potentials": {"cell_angstrom": [10.5, 10.5, 28.0], "elements": "Si O O O O O O O O O Si Si O Si O O O O O Si O O Si Si Si O O Si O O O O O Si Si Si Si O O O Si O Si O O Si O Si O O O O O O O Si Si O O Si O Si Si O O Si O O O O O Si Hf Hf O Hf Hf O O O Hf O Hf O O O O O O O O O O O Hf Hf O O O O O O O O O O O Hf O O O Hf O Hf Hf O Hf O O Hf O Hf Hf O O Hf O O Hf O O Hf Hf O Hf O O O Hf O Hf O O Hf Li O Sr Li Li O Li O O Li O Sr Li", "tags": "0100100000001111101000011001101000111101010101101010101100100110000111101112121222122222222111221122211212211212121112121222111221112121111212211111111111111", "positions_angstrom": [[1.001, 0.464, 6.314], [1.105, 9.428, 10.022], [0.733, 9.462, 5.688], [10.414, 1.648, 5.973], [5.207, 0.203, 13.372], [9.079, 9.995, 8.652], [3.467, 5.588, 7.527], [7.79, 6.24, 5.326], [2.524, 7.428, 5.701], [0.857, 7.606, 7.639], [3.625, 1.691, 6.778], [9.263, 5.832, 5.909], [10.256, 1.094, 10.346], [4.427, 4.756, 15.2], [5.737, 4.691, 16.246], [8.058, 0.838, 12.036], [8.062, 6.948, 11.004], [1.061, 4.887, 7.876], [9.978, 2.555, 12.591], [0.24, 6.236, 8.269], [2.949, 3.075, 7.265], [9.174, 3.035, 8.006], [0.988, 7.881, 6.037], [8.14, 5.332, 11.117], [0.358, 6.058, 11.558], [4.939, 6.402, 5.378], [7.831, 2.153, 5.948], [1.44, 0.404, 15.058], [0.222, 6.436, 9.912], [4.55, 7.909, 7.458], [4.883, 1.544, 10.403], [6.599, 3.22, 8.006], [0.977, 0.293, 7.92], [2.572, 4.368, 8.139], [9.243, 1.821, 11.426], [0.112, 10.49, 9.23], [2.72, 9.121, 10.615], [7.153, 9.156, 10.56], [10.41, 6.859, 5.316], [3.673, 8.702, 13.945], [3.802, 6.824, 6.493], [8.107, 2.541, 10.365], [9.294, 2.764, 6.382], [7.934, 4.871, 9.594], [5.089, 1.95, 6.11], [6.607, 7.66, 10.945], [2.875, 4.205, 9.686], [7.906, 3.385, 8.983], [2.846, 10.166, 11.888], [3.947, 0.714, 8.011], [3.67, 6.118, 15.554], [9.305, 6.053, 7.533], [0.7, 1.738, 15.652], [6.349, 5.993, 7.488], [1.616, 5.402, 12.249], [6.088, 5.839, 13.105], [7.565, 9.588, 8.982], [6.233, 4.165, 5.551], [2.722, 7.608, 11.041], [6.339, 5.727, 5.882], [6.504, 0.295, 8.756], [4.879, 0.412, 9.286], [3.662, 10.148, 13.276], [2.498, 0.951, 5.866], [7.126, 8.416, 7.963], [6.422, 2.822, 6.419], [9.533, 4.225, 5.657], [2.052, 9.927, 16.236], [5.677, 7.1, 9.759], [5.787, 7.254, 12.284], [4.084, 9.544, 9.787], [5.906, 7.376, 8.193], [2.615, 3.09, 17.332], [8.864, 3.479, 18.427], [4.745, 9.01, 16.641], [8.778, 7.008, 22.255], [5.398, 8.347, 18.422], [1.775, 8.262, 20.67], [4.922, 6.477, 18.287], [1.778, 0.288, 20.865], [3.527, 9.675, 21.154], [5.277, 8.263, 20.672], [7.211, 10.36, 13.469], [0.031, 5.858, 22.678], [3.527, 3.052, 22.625], [8.778, 5.536, 20.869], [0.028, 8.298, 22.627], [5.276, 3.012, 20.669], [7.024, 3.05, 22.625], [7.027, 8.301, 22.63], [3.529, 0.612, 22.679], [6.892, 6.268, 14.384], [3.159, 4.498, 18.831], [1.999, 1.329, 18.071], [3.528, 4.423, 21.154], [0.028, 9.673, 21.157], [10.091, 6.799, 18.381], [4.555, 2.69, 17.642], [0.028, 3.05, 22.623], [7.027, 0.611, 22.684], [1.778, 3.013, 20.669], [7.08, 9.364, 18.998], [1.436, 7.62, 14.696], [3.528, 5.861, 22.681], [3.717, 9.544, 19.058], [8.777, 8.263, 20.672], [5.28, 0.287, 20.865], [9.314, 0.687, 16.097], [8.644, 4.202, 16.622], [5.276, 5.537, 20.866], [4.843, 4.913, 13.6], [7.027, 9.673, 21.159], [3.458, 3.456, 15.409], [1.779, 7.008, 22.252], [5.227, 4.526, 18.278], [0.103, 4.198, 19.057], [7.805, 5.915, 16.078], [8.777, 0.286, 20.87], [7.54, 0.838, 15.16], [5.278, 1.758, 22.252], [7.078, 4.293, 18.988], [8.777, 1.759, 22.254], [5.277, 7.008, 22.255], [7.026, 5.862, 22.679], [9.29, 9.352, 16.667], [1.913, 9.743, 18.28], [7.423, 7.282, 17.455], [0.028, 0.611, 22.679], [1.779, 1.76, 22.252], [0.06, 9.636, 19.035], [9.466, 6.426, 15.126], [1.335, 5.906, 18.337], [7.026, 4.424, 21.154], [1.404, 4.685, 16.817], [0.029, 4.424, 21.153], [2.151, 7.69, 17.649], [9.093, 1.637, 17.79], [0.118, 10.159, 14.451], [8.888, 8.388, 18.435], [1.78, 5.538, 20.862], [10.076, 8.06, 14.222], [3.524, 8.302, 22.624], [8.777, 3.012, 20.67], [3.091, 7.957, 15.775], [6.499, 1.844, 11.124], [9.573, 5.052, 11.787], [0.51, 4.118, 14.257], [10.148, 8.23, 10.653], [3.541, 2.758, 10.482], [6.908, 4.858, 12.062], [0.973, 1.855, 19.469], [2.787, 0.73, 14.199], [8.207, 8.778, 13.698], [2.415, 7.28, 12.932], [10.484, 7.48, 12.304], [5.064, 0.913, 16.076], [2.95, 5.747, 10.777]]}, "structure_after_r2SCAN": {"cell_angstrom": [10.5, 10.5, 28.0], "elements": "Si O O O O O O O O O Si Si O Si O O O O O Si O O Si Si Si O O Si O O O O O Si Si Si Si O O O Si O Si O O Si O Si O O O O O O O Si Si O O Si O Si Si O O Si O O O O O Si Hf Hf O Hf Hf O O O Hf O Hf O O O O O O O O O O O Hf Hf O O O O O O O O O O O Hf O O O Hf O Hf Hf O Hf O O Hf O Hf Hf O O Hf O O Hf O O Hf Hf O Hf O O O Hf O Hf O O Hf Li O Sr Li Li O Li O O Li O Sr Li", "tags": "0100100000001111101000011001101000111101010101101010101100100110000111101112121222122222222111221122211212211212121112121222111221112121111212211111111111111", "positions_angstrom": [[1.001, 0.464, 6.314], [1.092, 9.395, 10.001], [0.733, 9.462, 5.688], [10.414, 1.648, 5.973], [5.24, -0.204, 13.288], [9.079, 9.995, 8.652], [3.467, 5.588, 7.527], [7.79, 6.24, 5.326], [2.524, 7.428, 5.701], [0.857, 7.606, 7.639], [3.625, 1.691, 6.778], [9.263, 5.832, 5.909], [10.278, 1.095, 10.32], [4.393, 4.396, 14.988], [5.706, 4.235, 16.026], [8.08, 0.757, 11.947], [8.081, 6.919, 10.986], [1.061, 4.887, 7.876], [9.956, 2.479, 12.605], [0.24, 6.236, 8.269], [2.949, 3.075, 7.265], [9.174, 3.035, 8.006], [0.988, 7.881, 6.037], [8.174, 5.303, 11.094], [0.388, 5.975, 11.507], [4.939, 6.402, 5.378], [7.831, 2.153, 5.948], [1.53, 0.117, 15.001], [0.204, 6.436, 9.893], [4.55, 7.909, 7.458], [4.883, 1.505, 10.423], [6.599, 3.22, 8.006], [0.977, 0.293, 7.92], [2.572, 4.368, 8.139], [9.248, 1.787, 11.401], [0.115, 10.47, 9.224], [2.708, 9.054, 10.548], [7.12, 9.118, 10.564], [10.41, 6.859, 5.316], [3.5, 8.398, 13.81], [3.802, 6.824, 6.493], [8.118, 2.538, 10.359], [9.294, 2.764, 6.382], [7.919, 4.87, 9.571], [5.089, 1.95, 6.11], [6.613, 7.592, 10.932], [2.904, 4.177, 9.672], [7.906, 3.385, 8.983], [2.826, 10.053, 11.853], [3.947, 0.714, 8.011], [3.682, 5.763, 15.396], [9.305, 6.053, 7.533], [0.837, 1.453, 15.636], [6.349, 5.993, 7.488], [1.66, 5.292, 12.142], [6.033, 5.714, 13.048], [7.565, 9.588, 8.982], [6.233, 4.165, 5.551], [2.708, 7.533, 10.927], [6.339, 5.727, 5.882], [6.504, 0.295, 8.756], [4.87, 0.395, 9.287], [3.665, 9.866, 13.212], [2.498, 0.951, 5.866], [7.126, 8.416, 7.963], [6.422, 2.822, 6.419], [9.533, 4.225, 5.657], [2.037, 9.526, 16.122], [5.682, 7.057, 9.745], [5.769, 7.146, 12.243], [4.083, 9.513, 9.751], [5.906, 7.376, 8.193], [2.505, 2.637, 17.051], [8.818, 3.018, 18.205], [4.754, 8.542, 16.463], [8.733, 6.519, 22.031], [5.387, 7.843, 18.226], [1.729, 7.774, 20.447], [4.883, 5.98, 18.068], [1.732, -0.201, 20.641], [3.482, 9.186, 20.93], [5.232, 7.774, 20.449], [7.247, 10.091, 13.241], [-0.015, 5.37, 22.454], [3.482, 2.563, 22.402], [8.732, 5.047, 20.645], [-0.018, 7.809, 22.403], [5.23, 2.523, 20.445], [6.978, 2.562, 22.401], [6.981, 7.812, 22.406], [3.483, 0.122, 22.455], [6.681, 6.156, 14.409], [3.094, 4.024, 18.604], [1.98, 0.894, 17.946], [3.482, 3.934, 20.93], [-0.018, 9.184, 20.933], [10.052, 6.364, 18.2], [4.452, 2.232, 17.358], [-0.017, 2.561, 22.4], [6.981, 0.122, 22.46], [1.732, 2.524, 20.445], [7.052, 8.936, 18.776], [1.334, 7.166, 14.68], [3.483, 5.372, 22.458], [3.706, 9.079, 18.853], [8.731, 7.774, 20.449], [5.234, -0.202, 20.641], [9.372, 0.287, 15.893], [8.606, 3.766, 16.419], [5.231, 5.048, 20.642], [4.841, 4.648, 13.406], [6.982, 9.184, 20.935], [3.362, 3.161, 15.164], [1.734, 6.519, 22.029], [5.15, 4.026, 18.064], [0.058, 3.724, 18.828], [7.685, 5.479, 15.949], [8.731, -0.202, 20.646], [7.609, 0.472, 14.983], [5.233, 1.269, 22.029], [7.015, 3.794, 18.76], [8.732, 1.27, 22.03], [5.232, 6.519, 22.031], [6.98, 5.373, 22.455], [9.308, 8.862, 16.336], [1.885, 9.338, 18.146], [7.369, 6.834, 17.339], [-0.017, 0.122, 22.456], [1.733, 1.271, 22.028], [-0.011, 9.197, 18.812], [9.306, 6.058, 14.961], [1.316, 5.48, 18.171], [6.981, 3.935, 20.93], [1.355, 4.321, 16.622], [-0.017, 3.935, 20.93], [2.115, 7.27, 17.501], [9.092, 1.165, 17.605], [0.209, 9.927, 14.335], [8.868, 7.953, 18.229], [1.735, 5.049, 20.639], [10.011, 7.788, 14.32], [3.478, 7.813, 22.4], [8.731, 2.523, 20.447], [3.049, 7.56, 15.649], [6.53, 1.787, 11.088], [9.61, 4.958, 11.704], [0.511, 4.077, 14.196], [10.149, 8.214, 10.766], [3.547, 2.752, 10.548], [6.98, 4.804, 12.063], [0.853, 1.432, 19.237], [2.917, 0.452, 14.225], [8.291, 8.553, 13.445], [2.252, 7.169, 12.816], [10.542, 7.349, 12.33], [5.192, 0.408, 16.02], [3.004, 5.691, 10.765]]}, "run_times": ["melt and quench of 2 cells with the learned potential PET-MAD, 64 runs (157 atoms): 3,216 to 5,076 s each on 4 vCPUs (AMD EPYC).", "r²SCAN relaxation, 128 runs (157 atoms): 80 to 782 s each on 16 vCPUs (AMD EPYC, Intel Xeon).", "HSE06 single point, 4 runs (157 atoms): 375 to 654 s each on 16 vCPUs (AMD EPYC)."]}